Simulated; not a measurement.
{"material": "amorphous Ba₀.₈Ga₀.₂O₀.₉₄N₀.₁ on GaN", "family": "amorphous insulators on GaN and silicon carbide", "design": {"channel": "GaN", "host": "Ba", "guest": "Ga", "share": 0.2, "nitrogen": 0.1}, "what": "one periodic stack of amorphous Ba₀.₈Ga₀.₂O₀.₉₄N₀.₁ and GaN(0001), with two interfaces", "formula": "Ba40Ga130H18N126O55", "method": "Quenched from the melt with the learned potential PET-MAD, and partly relaxed in r²SCAN with the channel's inner planes held. The barriers use this stack's line-up, HSE06 edges for the channel, and dielectric-dependent PBE0 edges for the vibrating glass. The channel is two mirrored halves, whose backs are capped with hydrogen and face each other across a gap.", "check_against_measurements": {"summary": "Barriers for holes were compared with 18 photoemission values from three groups, mostly of simple oxides on GaN. A change of insulator within one group's values was 0.63 eV off, against 1.03 eV for predicting no change, but among the metal oxides alone it was hardly better than predicting no change. Barriers for electrons failed the same check (1.6 eV off, no better than no change), and oxynitrides, the interface's own dipole and the other properties are unchecked.", "properties": {"barrier for holes": {"bar": "missed, with an error in a change of 0.63 eV, where 0.5 was allowed and predicting no change gives 1.03", "least_change_taken_as_resolved": "0.65 eV"}}, "failed": {"barrier for electrons": "an error in a change of 1.63 eV, against a bar of 0.50 and 1.60 for predicting no change"}}, "known_limit": "Against 12 measured cases on GaN and SiC, ten of this method's conduction edges were within about 0.8 eV, as often high as low. MgO's was about 3 eV too low, and that of an oxide of Al and Ti 1.5 eV too high. So a change in the barrier for electrons between insulators was no better than predicting none.", "caveats": ["By our own rule, a cell is partly crystallised if its cations' strongest Bragg peak is over half a perfect crystal's. Glassy ones have 0.15 to 0.4 of it, and some lie between.", "The hybrid's gaps of these glasses can miss those of real films by about 2 eV either way. Silica's is 9.9 eV against a measured 8.9 (Afanas'ev and Stesmans, 2000), and MgO's barriers on GaN are 2.3 eV for holes and 0.1 for electrons, against a measured 1.2 and 2.8 (Supardan and colleagues, 2019)."], "quench_ps": 13.8, "partly_crystallised": false, "strongest_bragg_peak_of_the_cations": 0.303, "barriers_ev": {"electrons": -0.145, "holes": -0.064}, "r2scan_gap_at_one_k_point_ev": 1.633, "largest_force_left_ev_angstrom": 0.16, "structure_from_learned_potential": {"lattice_angstrom": [[9.567, 5.524, 0.0], [-9.567, 5.524, 0.0], [0.0, 0.0, 53.091]], "sites_fractional": [["Ga", 0.9819, 0.4846, 0.527], ["Ga", 0.1578, 0.8341, 0.5306], ["Ga", 0.0016, 0.0195, 0.5316], ["Ga", 0.1715, 0.3346, 0.5189], ["Ga", 0.313, 0.6523, 0.5299], ["Ga", 0.3455, 0.1733, 0.5305], ["Ga", 0.5046, 0.5063, 0.5298], ["Ga", 0.6721, 0.8387, 0.53], ["Ga", 0.4978, 0.9935, 0.5313], ["Ga", 0.6889, 0.3348, 0.5273], ["Ga", 0.8325, 0.6661, 0.5294], ["Ga", 0.8342, 0.188, 0.5259], ["N", 0.153, 0.6627, 0.5173], ["N", 0.332, 0.9985, 0.5184], ["N", 0.1757, 0.1686, 0.5163], ["N", 0.3382, 0.5022, 0.5153], ["N", 0.4917, 0.823, 0.5189], ["N", 0.5134, 0.3401, 0.5182], ["N", 0.6686, 0.6714, 0.517], ["N", 0.8338, 0.0134, 0.5173], ["N", 0.6547, 0.1562, 0.5147], ["N", 0.8338, 0.5083, 0.5135], ["N", 0.9954, 0.8444, 0.5184], ["N", 0.0081, 0.3368, 0.5131], ["Ga", 0.1648, 0.6668, 0.4803], ["Ga", 0.3337, 0.9994, 0.481], ["Ga", 0.1674, 0.1628, 0.479], ["Ga", 0.3374, 0.5038, 0.4785], ["Ga", 0.4994, 0.8325, 0.4811], ["Ga", 0.5023, 0.3346, 0.4807], ["Ga", 0.6676, 0.6675, 0.4803], ["Ga", 0.8335, 0.001, 0.4803], ["Ga", 0.6636, 0.1645, 0.4788], ["Ga", 0.8329, 0.5016, 0.4783], ["Ga", 0.999, 0.8344, 0.481], ["Ga", 0.9991, 0.3338, 0.4771], ["N", 0.0, 0.5, 0.4675], ["N", 0.1667, 0.8333, 0.4675], ["N", 0.0, 0.0, 0.4675], ["N", 0.1667, 0.3333, 0.4675], ["N", 0.3333, 0.6667, 0.4675], ["N", 0.3333, 0.1667, 0.4675], ["N", 0.5, 0.5, 0.4675], ["N", 0.6667, 0.8333, 0.4675], ["N", 0.5, 0.0, 0.4675], ["N", 0.6667, 0.3333, 0.4675], ["N", 0.8333, 0.6667, 0.4675], ["N", 0.8333, 0.1667, 0.4675], ["Ga", 0.0, 0.5, 0.4306], ["Ga", 0.1667, 0.8333, 0.4306], ["Ga", 0.0, 0.0, 0.4306], ["Ga", 0.1667, 0.3333, 0.4306], ["Ga", 0.3333, 0.6667, 0.4306], ["Ga", 0.3333, 0.1667, 0.4306], ["Ga", 0.5, 0.5, 0.4306], ["Ga", 0.6667, 0.8333, 0.4306], ["Ga", 0.5, 0.0, 0.4306], ["Ga", 0.6667, 0.3333, 0.4306], ["Ga", 0.8333, 0.6667, 0.4306], ["Ga", 0.8333, 0.1667, 0.4306], ["N", 0.1667, 0.6667, 0.4186], ["N", 0.3333, 1.0, 0.4186], ["N", 0.1667, 0.1667, 0.4186], ["N", 0.3333, 0.5, 0.4186], ["N", 0.5, 0.8333, 0.4186], ["N", 0.5, 0.3333, 0.4186], ["N", 0.6667, 0.6667, 0.4186], ["N", 0.8333, 1.0, 0.4186], ["N", 0.6667, 0.1667, 0.4186], ["N", 0.8333, 0.5, 0.4186], ["N", 0.0, 0.8333, 0.4186], ["N", 1.0, 0.3333, 0.4186], ["Ga", 0.1667, 0.6667, 0.3817], ["Ga", 0.3333, 1.0, 0.3817], ["Ga", 0.1667, 0.1667, 0.3817], ["Ga", 0.3333, 0.5, 0.3817], ["Ga", 0.5, 0.8333, 0.3817], ["Ga", 0.5, 0.3333, 0.3817], ["Ga", 0.6667, 0.6667, 0.3817], ["Ga", 0.8333, 1.0, 0.3817], ["Ga", 0.6667, 0.1667, 0.3817], ["Ga", 0.8333, 0.5, 0.3817], ["Ga", 0.0, 0.8333, 0.3817], ["Ga", 1.0, 0.3333, 0.3817], ["N", 0.0, 0.5, 0.3697], ["N", 0.1667, 0.8333, 0.3697], ["N", 0.0, 0.0, 0.3697], ["N", 0.1667, 0.3333, 0.3697], ["N", 0.3333, 0.6667, 0.3697], ["N", 0.3333, 0.1667, 0.3697], ["N", 0.5, 0.5, 0.3697], ["N", 0.6667, 0.8333, 0.3697], ["N", 0.5, 0.0, 0.3697], ["N", 0.6667, 0.3333, 0.3697], ["N", 0.8333, 0.6667, 0.3697], ["N", 0.8333, 0.1667, 0.3697], ["Ga", 0.0, 0.5, 0.3328], ["Ga", 0.1667, 0.8333, 0.3328], ["Ga", 0.0, 0.0, 0.3328], ["Ga", 0.1667, 0.3333, 0.3328], ["Ga", 0.3333, 0.6667, 0.3328], ["Ga", 0.3333, 0.1667, 0.3328], ["Ga", 0.5, 0.5, 0.3328], ["Ga", 0.6667, 0.8333, 0.3328], ["Ga", 0.5, 0.0, 0.3328], ["Ga", 0.6667, 0.3333, 0.3328], ["Ga", 0.8333, 0.6667, 0.3328], ["Ga", 0.8333, 0.1667, 0.3328], ["N", 0.1667, 0.6667, 0.3207], ["N", 0.3333, 1.0, 0.3207], ["N", 0.1667, 0.1667, 0.3207], ["N", 0.3333, 0.5, 0.3207], ["N", 0.5, 0.8333, 0.3207], ["N", 0.5, 0.3333, 0.3207], ["N", 0.6667, 0.6667, 0.3207], ["N", 0.8333, 1.0, 0.3207], ["N", 0.6667, 0.1667, 0.3207], ["N", 0.8333, 0.5, 0.3207], ["N", 0.0, 0.8333, 0.3207], ["N", 1.0, 0.3333, 0.3207], ["H", 0.3333, 1.0, 0.3015], ["H", 0.1667, 0.1667, 0.3015], ["H", 0.3333, 0.5, 0.3015], ["H", 0.5, 0.8333, 0.3015], ["H", 0.6667, 0.6667, 0.3015], ["H", 0.6667, 0.1667, 0.3015], ["H", 0.8333, 0.5, 0.3015], ["H", 0.0, 0.8333, 0.3015], ["H", 1.0, 0.3333, 0.3015], ["Ga", 0.0216, 0.5079, 0.0028], ["Ga", 0.1701, 0.8379, 0.9999], ["Ga", 0.0021, 0.9987, 0.9991], ["Ga", 0.1648, 0.3323, 0.0118], ["Ga", 0.3119, 0.6492, 0.0033], ["Ga", 0.3438, 0.1797, 0.9982], ["Ga", 0.4971, 0.5072, 0.9988], ["Ga", 0.6673, 0.8332, 0.9956], ["Ga", 0.4965, 0.9963, 0.9966], ["Ga", 0.6773, 0.3365, 0.998], ["Ga", 0.8355, 0.6655, 0.9971], ["Ga", 0.8414, 0.1668, 0.9981], ["N", 0.1687, 0.6795, 0.0157], ["N", 0.337, 0.008, 0.0108], ["N", 0.1687, 0.1657, 0.0123], ["N", 0.3332, 0.4979, 0.0152], ["N", 0.4916, 0.8238, 0.0094], ["N", 0.5111, 0.3441, 0.011], ["N", 0.6689, 0.6697, 0.0106], ["N", 0.8342, 0.998, 0.0108], ["N", 0.6685, 0.1624, 0.0099], ["N", 0.8448, 0.5018, 0.011], ["N", 0.001, 0.8339, 0.0118], ["N", 0.9973, 0.3322, 0.0144], ["Ga", 0.1668, 0.6689, 0.051], ["Ga", 0.3345, 0.0008, 0.0479], ["Ga", 0.1669, 0.1616, 0.0498], ["Ga", 0.3374, 0.503, 0.0513], ["Ga", 0.5006, 0.8336, 0.0474], ["Ga", 0.5022, 0.3353, 0.0479], ["Ga", 0.668, 0.6682, 0.0475], ["Ga", 0.8329, 0.999, 0.0478], ["Ga", 0.6664, 0.1659, 0.0474], ["Ga", 0.8338, 0.5008, 0.0481], ["Ga", 0.9996, 0.8321, 0.0483], ["Ga", 0.9953, 0.3325, 0.0509], ["N", 0.0, 0.5, 0.061], ["N", 0.1667, 0.8333, 0.061], ["N", 0.0, 0.0, 0.061], ["N", 0.1667, 0.3333, 0.061], ["N", 0.3333, 0.6667, 0.061], ["N", 0.3333, 0.1667, 0.061], ["N", 0.5, 0.5, 0.061], ["N", 0.6667, 0.8333, 0.061], ["N", 0.5, 0.0, 0.061], ["N", 0.6667, 0.3333, 0.061], ["N", 0.8333, 0.6667, 0.061], ["N", 0.8333, 0.1667, 0.061], ["Ga", 0.0, 0.5, 0.0978], ["Ga", 0.1667, 0.8333, 0.0978], ["Ga", 0.0, 0.0, 0.0978], ["Ga", 0.1667, 0.3333, 0.0978], ["Ga", 0.3333, 0.6667, 0.0978], ["Ga", 0.3333, 0.1667, 0.0978], ["Ga", 0.5, 0.5, 0.0978], ["Ga", 0.6667, 0.8333, 0.0978], ["Ga", 0.5, 0.0, 0.0978], ["Ga", 0.6667, 0.3333, 0.0978], ["Ga", 0.8333, 0.6667, 0.0978], ["Ga", 0.8333, 0.1667, 0.0978], ["N", 0.1667, 0.6667, 0.1099], ["N", 0.3333, 1.0, 0.1099], ["N", 0.1667, 0.1667, 0.1099], ["N", 0.3333, 0.5, 0.1099], ["N", 0.5, 0.8333, 0.1099], ["N", 0.5, 0.3333, 0.1099], ["N", 0.6667, 0.6667, 0.1099], ["N", 0.8333, 1.0, 0.1099], ["N", 0.6667, 0.1667, 0.1099], ["N", 0.8333, 0.5, 0.1099], ["N", 0.0, 0.8333, 0.1099], ["N", 1.0, 0.3333, 0.1099], ["Ga", 0.1667, 0.6667, 0.1468], ["Ga", 0.3333, 1.0, 0.1468], ["Ga", 0.1667, 0.1667, 0.1468], ["Ga", 0.3333, 0.5, 0.1468], ["Ga", 0.5, 0.8333, 0.1468], ["Ga", 0.5, 0.3333, 0.1468], ["Ga", 0.6667, 0.6667, 0.1468], ["Ga", 0.8333, 1.0, 0.1468], ["Ga", 0.6667, 0.1667, 0.1468], ["Ga", 0.8333, 0.5, 0.1468], ["Ga", 0.0, 0.8333, 0.1468], ["Ga", 1.0, 0.3333, 0.1468], ["N", 0.0, 0.5, 0.1588], ["N", 0.1667, 0.8333, 0.1588], ["N", 0.0, 0.0, 0.1588], ["N", 0.1667, 0.3333, 0.1588], ["N", 0.3333, 0.6667, 0.1588], ["N", 0.3333, 0.1667, 0.1588], ["N", 0.5, 0.5, 0.1588], ["N", 0.6667, 0.8333, 0.1588], ["N", 0.5, 0.0, 0.1588], ["N", 0.6667, 0.3333, 0.1588], ["N", 0.8333, 0.6667, 0.1588], ["N", 0.8333, 0.1667, 0.1588], ["Ga", 0.0, 0.5, 0.1957], ["Ga", 0.1667, 0.8333, 0.1957], ["Ga", 0.0, 0.0, 0.1957], ["Ga", 0.1667, 0.3333, 0.1957], ["Ga", 0.3333, 0.6667, 0.1957], ["Ga", 0.3333, 0.1667, 0.1957], ["Ga", 0.5, 0.5, 0.1957], ["Ga", 0.6667, 0.8333, 0.1957], ["Ga", 0.5, 0.0, 0.1957], ["Ga", 0.6667, 0.3333, 0.1957], ["Ga", 0.8333, 0.6667, 0.1957], ["Ga", 0.8333, 0.1667, 0.1957], ["N", 0.1667, 0.6667, 0.2077], ["N", 0.3333, 1.0, 0.2077], ["N", 0.1667, 0.1667, 0.2077], ["N", 0.3333, 0.5, 0.2077], ["N", 0.5, 0.8333, 0.2077], ["N", 0.5, 0.3333, 0.2077], ["N", 0.6667, 0.6667, 0.2077], ["N", 0.8333, 1.0, 0.2077], ["N", 0.6667, 0.1667, 0.2077], ["N", 0.8333, 0.5, 0.2077], ["N", 0.0, 0.8333, 0.2077], ["N", 1.0, 0.3333, 0.2077], ["H", 0.3333, 1.0, 0.2269], ["H", 0.1667, 0.1667, 0.2269], ["H", 0.3333, 0.5, 0.2269], ["H", 0.5, 0.8333, 0.2269], ["H", 0.6667, 0.6667, 0.2269], ["H", 0.6667, 0.1667, 0.2269], ["H", 0.8333, 0.5, 0.2269], ["H", 0.0, 0.8333, 0.2269], ["H", 1.0, 0.3333, 0.2269], ["O", 0.0359, 0.7114, 0.8655], ["Ba", 0.3202, 0.0448, 0.9365], ["O", 0.0159, 0.087, 0.5644], ["O", 0.2661, 0.2305, 0.8405], ["Ba", 0.3261, 0.1972, 0.6686], ["O", 0.8243, 0.6021, 0.7069], ["Ga", 0.2339, 0.2121, 0.8051], ["O", 0.1361, 0.0155, 0.7398], ["O", 0.7107, 0.7091, 0.6275], ["O", 0.1625, 0.815, 0.9649], ["O", 0.8018, 0.1173, 0.6291], ["Ba", 0.6632, 0.3923, 0.7972], ["O", 0.4604, 0.3231, 0.6255], ["N", 0.5806, 0.7583, 0.751], ["Ba", 0.8596, 0.4444, 0.8682], ["Ba", 0.5769, 0.4025, 0.7208], ["O", 0.2512, 0.5865, 0.5622], ["O", 0.8318, 0.1048, 0.7103], ["Ga", 0.0666, 0.3626, 0.8977], ["Ba", 0.7814, 0.9286, 0.6554], ["O", 0.3287, 0.9871, 0.6448], ["O", 0.3907, 0.2929, 0.7856], ["O", 0.8504, 0.4296, 0.6257], ["Ba", 0.183, 0.3172, 0.9538], ["O", 0.8715, 0.3512, 0.795], ["O", 0.7035, 0.6742, 0.7989], ["Ba", 0.0887, 0.7863, 0.717], ["Ba", 0.7891, 0.8461, 0.7195], ["Ga", 0.9319, 0.7521, 0.8892], ["O", 0.4836, 0.5139, 0.5642], ["Ba", 0.0168, 0.3607, 0.6427], ["O", 0.3563, 0.8377, 0.7322], ["Ba", 0.4438, 0.1204, 0.8478], ["Ba", 0.4811, 0.5395, 0.6469], ["O", 0.0903, 0.4497, 0.7371], ["Ba", 0.8609, 0.9684, 0.931], ["Ga", 0.5075, 0.917, 0.8112], ["O", 0.0996, 0.5586, 0.6782], ["Ba", 0.4773, 0.7184, 0.5853], ["Ba", 0.5221, 0.4542, 0.873], ["O", 0.7044, 0.3471, 0.9637], ["Ba", 0.3653, 0.0468, 0.7677], ["O", 0.452, 0.5378, 0.9667], ["Ba", 0.09, 0.5676, 0.7789], ["Ga", 0.7059, 0.8165, 0.7801], ["O", 0.0364, 0.9993, 0.9644], ["Ba", 0.8942, 0.3982, 0.7082], ["N", 0.8403, 0.3354, 0.5514], ["O", 0.6007, 0.2057, 0.7415], ["O", 0.168, 0.5416, 0.9762], ["Ba", 0.9055, 0.8389, 0.5882], ["Ga", 0.44, 0.7965, 0.7586], ["O", 0.6653, 0.8585, 0.9614], ["O", 0.7732, 0.5852, 0.8972], ["Ba", 0.8546, 0.6155, 0.6541], ["Ba", 0.9912, 0.5389, 0.9412], ["Ba", 0.7822, 0.1017, 0.5819], ["O", 0.7058, 0.8528, 0.5641], ["O", 0.9052, 0.8819, 0.8716], ["Ba", 0.703, 0.164, 0.9395], ["N", 0.0405, 0.9385, 0.6713], ["O", 0.119, 0.0225, 0.7991], ["O", 0.269, 0.5191, 0.6229], ["Ba", 0.9278, 0.8037, 0.828], ["O", 0.688, 0.9385, 0.8026], ["Ga", 0.0357, 0.9275, 0.7687], ["Ba", 0.3266, 0.0033, 0.5907], ["O", 0.3628, 0.2025, 0.5647], ["Ba", 0.7571, 0.1445, 0.7651], ["O", 0.0755, 0.771, 0.6229], ["Ba", 0.2678, 0.6811, 0.8661], ["O", 0.026, 0.758, 0.7686], ["O", 0.0733, 0.2136, 0.9128], ["O", 0.4578, 0.898, 0.8446], ["Ba", 0.0329, 0.585, 0.5855], ["Ba", 0.6168, 0.4849, 0.9409], ["Ba", 0.244, 0.3297, 0.5827], ["O", 0.6384, 0.3721, 0.8434], ["O", 0.3731, 0.5368, 0.8456], ["Ba", 0.2932, 0.7328, 0.6492], ["O", 0.5186, 0.9935, 0.5662], ["Ba", 0.3186, 0.5951, 0.7092], ["O", 0.517, 0.7873, 0.6742], ["Ba", 0.4311, 0.5579, 0.7989], ["Ga", 0.1343, 0.9055, 0.6472], ["O", 0.4777, 0.9837, 0.9621], ["Ba", 0.4086, 0.7233, 0.9473], ["Ba", 0.6177, 0.2086, 0.6386], ["O", 0.3514, 0.2243, 0.965], ["O", 0.9005, 0.1952, 0.9651], ["O", 0.1555, 0.3301, 0.8074], ["Ba", 0.1451, 0.0991, 0.8822], ["O", 0.3406, 0.3778, 0.7004], ["N", 0.0581, 0.3512, 0.8616], ["Ba", 0.5666, 0.0318, 0.7037], ["O", 0.8279, 0.6231, 0.5631], ["O", 0.877, 0.9425, 0.7645], ["Ba", 0.1042, 0.2189, 0.7267], ["O", 0.8956, 0.3449, 0.9084], ["Ga", 0.208, 0.3712, 0.8429], ["Ba", 0.8868, 0.1867, 0.8242], ["O", 0.0401, 0.8561, 0.918], ["O", 0.5828, 0.2573, 0.6827], ["O", 0.1404, 0.8275, 0.565], ["N", 0.3635, 0.7799, 0.79], ["O", 0.2073, 0.5356, 0.9119], ["N", 0.8431, 0.6656, 0.9618], ["Ba", 0.6212, 0.4169, 0.5851], ["O", 0.5526, 0.1019, 0.8022], ["Ga", 0.0065, 0.8228, 0.9537], ["O", 0.4114, 0.2081, 0.8937]]}, "structure_after_r2scan": {"lattice_angstrom": [[9.567, 5.524, 0.0], [-9.567, 5.524, 0.0], [0.0, 0.0, 53.091]], "sites_fractional": [["Ga", 0.9822, 0.4831, 0.5269], ["Ga", 0.1582, 0.8333, 0.5306], ["Ga", 0.0023, 0.0182, 0.5316], ["Ga", 0.172, 0.3344, 0.5191], ["Ga", 0.3151, 0.6529, 0.53], ["Ga", 0.346, 0.1721, 0.5305], ["Ga", 0.5058, 0.5054, 0.53], ["Ga", 0.6729, 0.8379, 0.53], ["Ga", 0.4996, 0.9937, 0.5313], ["Ga", 0.6892, 0.3337, 0.5272], ["Ga", 0.8328, 0.6645, 0.5294], ["Ga", 0.8349, 0.1878, 0.5261], ["N", 0.1538, 0.6618, 0.5175], ["N", 0.333, 0.9977, 0.5185], ["N", 0.1762, 0.1683, 0.5165], ["N", 0.3391, 0.5018, 0.5155], ["N", 0.4931, 0.8231, 0.5188], ["N", 0.5139, 0.3392, 0.5182], ["N", 0.6694, 0.6707, 0.517], ["N", 0.8348, 0.0131, 0.5175], ["N", 0.6559, 0.1559, 0.5146], ["N", 0.8344, 0.507, 0.5135], ["N", 0.9955, 0.8431, 0.5184], ["N", 0.0085, 0.3359, 0.513], ["Ga", 0.1648, 0.6666, 0.4804], ["Ga", 0.3339, 0.9993, 0.481], ["Ga", 0.1675, 0.1629, 0.4791], ["Ga", 0.3375, 0.5038, 0.4787], ["Ga", 0.4995, 0.8326, 0.4811], ["Ga", 0.5025, 0.3346, 0.4807], ["Ga", 0.6677, 0.6674, 0.4803], ["Ga", 0.8335, 0.0012, 0.4804], ["Ga", 0.6637, 0.1645, 0.4788], ["Ga", 0.833, 0.5016, 0.4782], ["Ga", 0.9989, 0.8342, 0.481], ["Ga", 0.9992, 0.3338, 0.4771], ["N", 0.0, 0.5, 0.4675], ["N", 0.1667, 0.8333, 0.4675], ["N", 0.0, 0.0, 0.4675], ["N", 0.1667, 0.3333, 0.4675], ["N", 0.3333, 0.6667, 0.4675], ["N", 0.3333, 0.1667, 0.4675], ["N", 0.5, 0.5, 0.4675], ["N", 0.6667, 0.8333, 0.4675], ["N", 0.5, 0.0, 0.4675], ["N", 0.6667, 0.3333, 0.4675], ["N", 0.8333, 0.6667, 0.4675], ["N", 0.8333, 0.1667, 0.4675], ["Ga", 0.0, 0.5, 0.4306], ["Ga", 0.1667, 0.8333, 0.4306], ["Ga", 0.0, 0.0, 0.4306], ["Ga", 0.1667, 0.3333, 0.4306], ["Ga", 0.3333, 0.6667, 0.4306], ["Ga", 0.3333, 0.1667, 0.4306], ["Ga", 0.5, 0.5, 0.4306], ["Ga", 0.6667, 0.8333, 0.4306], ["Ga", 0.5, 0.0, 0.4306], ["Ga", 0.6667, 0.3333, 0.4306], ["Ga", 0.8333, 0.6667, 0.4306], ["Ga", 0.8333, 0.1667, 0.4306], ["N", 0.1667, 0.6667, 0.4186], ["N", 0.3333, 1.0, 0.4186], ["N", 0.1667, 0.1667, 0.4186], ["N", 0.3333, 0.5, 0.4186], ["N", 0.5, 0.8333, 0.4186], ["N", 0.5, 0.3333, 0.4186], ["N", 0.6667, 0.6667, 0.4186], ["N", 0.8333, 1.0, 0.4186], ["N", 0.6667, 0.1667, 0.4186], ["N", 0.8333, 0.5, 0.4186], ["N", 0.0, 0.8333, 0.4186], ["N", 1.0, 0.3333, 0.4186], ["Ga", 0.1667, 0.6667, 0.3817], ["Ga", 0.3333, 1.0, 0.3817], ["Ga", 0.1667, 0.1667, 0.3817], ["Ga", 0.3333, 0.5, 0.3817], ["Ga", 0.5, 0.8333, 0.3817], ["Ga", 0.5, 0.3333, 0.3817], ["Ga", 0.6667, 0.6667, 0.3817], ["Ga", 0.8333, 1.0, 0.3817], ["Ga", 0.6667, 0.1667, 0.3817], ["Ga", 0.8333, 0.5, 0.3817], ["Ga", 0.0, 0.8333, 0.3817], ["Ga", 1.0, 0.3333, 0.3817], ["N", 0.0, 0.5, 0.3697], ["N", 0.1667, 0.8333, 0.3697], ["N", 0.0, 0.0, 0.3697], ["N", 0.1667, 0.3333, 0.3697], ["N", 0.3333, 0.6667, 0.3697], ["N", 0.3333, 0.1667, 0.3697], ["N", 0.5, 0.5, 0.3697], ["N", 0.6667, 0.8333, 0.3697], ["N", 0.5, 0.0, 0.3697], ["N", 0.6667, 0.3333, 0.3697], ["N", 0.8333, 0.6667, 0.3697], ["N", 0.8333, 0.1667, 0.3697], ["Ga", 0.0, 0.5, 0.3328], ["Ga", 0.1667, 0.8333, 0.3328], ["Ga", 0.0, 0.0, 0.3328], ["Ga", 0.1667, 0.3333, 0.3328], ["Ga", 0.3333, 0.6667, 0.3328], ["Ga", 0.3333, 0.1667, 0.3328], ["Ga", 0.5, 0.5, 0.3328], ["Ga", 0.6667, 0.8333, 0.3328], ["Ga", 0.5, 0.0, 0.3328], ["Ga", 0.6667, 0.3333, 0.3328], ["Ga", 0.8333, 0.6667, 0.3328], ["Ga", 0.8333, 0.1667, 0.3328], ["N", 0.1667, 0.6667, 0.3207], ["N", 0.3333, 1.0, 0.3207], ["N", 0.1667, 0.1667, 0.3207], ["N", 0.3333, 0.5, 0.3207], ["N", 0.5, 0.8333, 0.3207], ["N", 0.5, 0.3333, 0.3207], ["N", 0.6667, 0.6667, 0.3207], ["N", 0.8333, 1.0, 0.3207], ["N", 0.6667, 0.1667, 0.3207], ["N", 0.8333, 0.5, 0.3207], ["N", 0.0, 0.8333, 0.3207], ["N", 1.0, 0.3333, 0.3207], ["H", 0.3333, 1.0, 0.3015], ["H", 0.1667, 0.1667, 0.3015], ["H", 0.3333, 0.5, 0.3015], ["H", 0.5, 0.8333, 0.3015], ["H", 0.6667, 0.6667, 0.3015], ["H", 0.6667, 0.1667, 0.3015], ["H", 0.8333, 0.5, 0.3015], ["H", 0.0, 0.8333, 0.3015], ["H", 1.0, 0.3333, 0.3015], ["Ga", 0.0197, 0.5073, 0.003], ["Ga", 0.1682, 0.8364, 0.0001], ["Ga", 0.0004, 0.9971, 0.999], ["Ga", 0.1644, 0.3323, 0.0111], ["Ga", 0.3104, 0.6485, 0.0029], ["Ga", 0.3423, 0.1787, 0.9981], ["Ga", 0.4955, 0.5071, 0.9989], ["Ga", 0.6651, 0.8326, 0.9957], ["Ga", 0.4943, 0.9943, 0.9968], ["Ga", 0.6754, 0.3346, 0.9981], ["Ga", 0.8327, 0.664, 0.9974], ["Ga", 0.8404, 0.1664, 0.9982], ["N", 0.1675, 0.6784, 0.0158], ["N", 0.3353, 0.007, 0.0107], ["N", 0.1675, 0.1652, 0.0121], ["N", 0.3322, 0.4978, 0.0152], ["N", 0.4902, 0.8229, 0.0095], ["N", 0.5097, 0.3434, 0.0109], ["N", 0.6672, 0.6692, 0.0107], ["N", 0.8331, 0.9971, 0.0108], ["N", 0.667, 0.1609, 0.01], ["N", 0.843, 0.5003, 0.0111], ["N", 0.9995, 0.8328, 0.0119], ["N", 0.9969, 0.332, 0.0144], ["Ga", 0.1669, 0.669, 0.051], ["Ga", 0.3342, 0.0007, 0.0478], ["Ga", 0.1668, 0.1618, 0.0496], ["Ga", 0.3371, 0.5027, 0.0512], ["Ga", 0.5001, 0.8331, 0.0474], ["Ga", 0.502, 0.3353, 0.0478], ["Ga", 0.6676, 0.6682, 0.0476], ["Ga", 0.8327, 0.9987, 0.0477], ["Ga", 0.6661, 0.1656, 0.0474], ["Ga", 0.8336, 0.5006, 0.0481], ["Ga", 0.9994, 0.8321, 0.0483], ["Ga", 0.9956, 0.3324, 0.0508], ["N", 0.0, 0.5, 0.061], ["N", 0.1667, 0.8333, 0.061], ["N", 0.0, 0.0, 0.061], ["N", 0.1667, 0.3333, 0.061], ["N", 0.3333, 0.6667, 0.061], ["N", 0.3333, 0.1667, 0.061], ["N", 0.5, 0.5, 0.061], ["N", 0.6667, 0.8333, 0.061], ["N", 0.5, 0.0, 0.061], ["N", 0.6667, 0.3333, 0.061], ["N", 0.8333, 0.6667, 0.061], ["N", 0.8333, 0.1667, 0.061], ["Ga", 0.0, 0.5, 0.0978], ["Ga", 0.1667, 0.8333, 0.0978], ["Ga", 0.0, 0.0, 0.0978], ["Ga", 0.1667, 0.3333, 0.0978], ["Ga", 0.3333, 0.6667, 0.0978], ["Ga", 0.3333, 0.1667, 0.0978], ["Ga", 0.5, 0.5, 0.0978], ["Ga", 0.6667, 0.8333, 0.0978], ["Ga", 0.5, 0.0, 0.0978], ["Ga", 0.6667, 0.3333, 0.0978], ["Ga", 0.8333, 0.6667, 0.0978], ["Ga", 0.8333, 0.1667, 0.0978], ["N", 0.1667, 0.6667, 0.1099], ["N", 0.3333, 1.0, 0.1099], ["N", 0.1667, 0.1667, 0.1099], ["N", 0.3333, 0.5, 0.1099], ["N", 0.5, 0.8333, 0.1099], ["N", 0.5, 0.3333, 0.1099], ["N", 0.6667, 0.6667, 0.1099], ["N", 0.8333, 1.0, 0.1099], ["N", 0.6667, 0.1667, 0.1099], ["N", 0.8333, 0.5, 0.1099], ["N", 0.0, 0.8333, 0.1099], ["N", 1.0, 0.3333, 0.1099], ["Ga", 0.1667, 0.6667, 0.1468], ["Ga", 0.3333, 1.0, 0.1468], ["Ga", 0.1667, 0.1667, 0.1468], ["Ga", 0.3333, 0.5, 0.1468], ["Ga", 0.5, 0.8333, 0.1468], ["Ga", 0.5, 0.3333, 0.1468], ["Ga", 0.6667, 0.6667, 0.1468], ["Ga", 0.8333, 1.0, 0.1468], ["Ga", 0.6667, 0.1667, 0.1468], ["Ga", 0.8333, 0.5, 0.1468], ["Ga", 0.0, 0.8333, 0.1468], ["Ga", 1.0, 0.3333, 0.1468], ["N", 0.0, 0.5, 0.1588], ["N", 0.1667, 0.8333, 0.1588], ["N", 0.0, 0.0, 0.1588], ["N", 0.1667, 0.3333, 0.1588], ["N", 0.3333, 0.6667, 0.1588], ["N", 0.3333, 0.1667, 0.1588], ["N", 0.5, 0.5, 0.1588], ["N", 0.6667, 0.8333, 0.1588], ["N", 0.5, 0.0, 0.1588], ["N", 0.6667, 0.3333, 0.1588], ["N", 0.8333, 0.6667, 0.1588], ["N", 0.8333, 0.1667, 0.1588], ["Ga", 0.0, 0.5, 0.1957], ["Ga", 0.1667, 0.8333, 0.1957], ["Ga", 0.0, 0.0, 0.1957], ["Ga", 0.1667, 0.3333, 0.1957], ["Ga", 0.3333, 0.6667, 0.1957], ["Ga", 0.3333, 0.1667, 0.1957], ["Ga", 0.5, 0.5, 0.1957], ["Ga", 0.6667, 0.8333, 0.1957], ["Ga", 0.5, 0.0, 0.1957], ["Ga", 0.6667, 0.3333, 0.1957], ["Ga", 0.8333, 0.6667, 0.1957], ["Ga", 0.8333, 0.1667, 0.1957], ["N", 0.1667, 0.6667, 0.2077], ["N", 0.3333, 1.0, 0.2077], ["N", 0.1667, 0.1667, 0.2077], ["N", 0.3333, 0.5, 0.2077], ["N", 0.5, 0.8333, 0.2077], ["N", 0.5, 0.3333, 0.2077], ["N", 0.6667, 0.6667, 0.2077], ["N", 0.8333, 1.0, 0.2077], ["N", 0.6667, 0.1667, 0.2077], ["N", 0.8333, 0.5, 0.2077], ["N", 0.0, 0.8333, 0.2077], ["N", 1.0, 0.3333, 0.2077], ["H", 0.3333, 1.0, 0.2269], ["H", 0.1667, 0.1667, 0.2269], ["H", 0.3333, 0.5, 0.2269], ["H", 0.5, 0.8333, 0.2269], ["H", 0.6667, 0.6667, 0.2269], ["H", 0.6667, 0.1667, 0.2269], ["H", 0.8333, 0.5, 0.2269], ["H", 0.0, 0.8333, 0.2269], ["H", 1.0, 0.3333, 0.2269], ["O", 0.0173, 0.7055, 0.8656], ["Ba", 0.3138, 0.0378, 0.9365], ["O", 0.0155, 0.0829, 0.5646], ["O", 0.2393, 0.1982, 0.841], ["Ba", 0.3318, 0.1862, 0.6681], ["O", 0.8121, 0.5876, 0.7052], ["Ga", 0.208, 0.177, 0.8057], ["O", 0.1341, 0.9959, 0.7409], ["O", 0.7165, 0.7062, 0.6284], ["O", 0.1577, 0.8102, 0.9651], ["O", 0.8084, 0.1095, 0.63], ["Ba", 0.6518, 0.3706, 0.7973], ["O", 0.4635, 0.312, 0.6258], ["N", 0.5603, 0.7261, 0.7522], ["Ba", 0.8493, 0.4364, 0.8686], ["Ba", 0.5727, 0.3796, 0.7209], ["O", 0.2567, 0.5885, 0.5624], ["O", 0.8203, 0.0767, 0.709], ["Ga", 0.057, 0.351, 0.8971], ["Ba", 0.7907, 0.9239, 0.6573], ["O", 0.3371, 0.9739, 0.6446], ["O", 0.3725, 0.2597, 0.7881], ["O", 0.8469, 0.4191, 0.6246], ["Ba", 0.178, 0.3123, 0.9531], ["O", 0.8608, 0.3363, 0.7955], ["O", 0.6859, 0.6429, 0.799], ["Ba", 0.0831, 0.7686, 0.7173], ["Ba", 0.7606, 0.8068, 0.7193], ["Ga", 0.9133, 0.7385, 0.8903], ["O", 0.487, 0.511, 0.5645], ["Ba", 0.02, 0.3574, 0.641], ["O", 0.3422, 0.8112, 0.7333], ["Ba", 0.4298, 0.0973, 0.8474], ["Ba", 0.4896, 0.5322, 0.6474], ["O", 0.0748, 0.4132, 0.7373], ["Ba", 0.8547, 0.9613, 0.9305], ["Ga", 0.5061, 0.8948, 0.8124], ["O", 0.0952, 0.5393, 0.6784], ["Ba", 0.4808, 0.7138, 0.5861], ["Ba", 0.5025, 0.4273, 0.8732], ["O", 0.7015, 0.3417, 0.9638], ["Ba", 0.3598, 0.0272, 0.7691], ["O", 0.4491, 0.5353, 0.9667], ["Ba", 0.0781, 0.5437, 0.7787], ["Ga", 0.6917, 0.7873, 0.7802], ["O", 0.0314, 0.9944, 0.9643], ["Ba", 0.8875, 0.3756, 0.7073], ["N", 0.8415, 0.3338, 0.5516], ["O", 0.5968, 0.1824, 0.7426], ["O", 0.1693, 0.542, 0.9761], ["Ba", 0.9052, 0.834, 0.5885], ["Ga", 0.426, 0.7728, 0.76], ["O", 0.6607, 0.8563, 0.9614], ["O", 0.7559, 0.5695, 0.8976], ["Ba", 0.8579, 0.6069, 0.6541], ["Ba", 0.9838, 0.5292, 0.9416], ["Ba", 0.7855, 0.0983, 0.5821], ["O", 0.7064, 0.8504, 0.5641], ["O", 0.8775, 0.8681, 0.875], ["Ba", 0.6977, 0.1563, 0.9397], ["N", 0.0488, 0.9313, 0.6702], ["O", 0.099, 0.9867, 0.7993], ["O", 0.278, 0.5143, 0.6233], ["Ba", 0.8939, 0.7938, 0.83], ["O", 0.6863, 0.9126, 0.8038], ["Ga", 0.0221, 0.8973, 0.7683], ["Ba", 0.3286, 0.9994, 0.5905], ["O", 0.3644, 0.1994, 0.5647], ["Ba", 0.7605, 0.1268, 0.7653], ["O", 0.0817, 0.7558, 0.6234], ["Ba", 0.2577, 0.6603, 0.8644], ["O", 0.0106, 0.7272, 0.7654], ["O", 0.0685, 0.2046, 0.9123], ["O", 0.4606, 0.8817, 0.8461], ["Ba", 0.0337, 0.5825, 0.5848], ["Ba", 0.6117, 0.4791, 0.9413], ["Ba", 0.2479, 0.3294, 0.5823], ["O", 0.625, 0.3503, 0.8439], ["O", 0.3533, 0.5059, 0.8449], ["Ba", 0.2979, 0.7191, 0.6509], ["O", 0.5237, 0.9967, 0.5662], ["Ba", 0.3116, 0.5693, 0.7109], ["O", 0.5177, 0.7623, 0.677], ["Ba", 0.4134, 0.5231, 0.7986], ["Ga", 0.1427, 0.8952, 0.6465], ["O", 0.4723, 0.9788, 0.9623], ["Ba", 0.4031, 0.7187, 0.9468], ["Ba", 0.6216, 0.1958, 0.6387], ["O", 0.3481, 0.2211, 0.9648], ["O", 0.8987, 0.1957, 0.9653], ["O", 0.1288, 0.294, 0.8074], ["Ba", 0.1304, 0.075, 0.8827], ["O", 0.3387, 0.3564, 0.701], ["N", 0.0412, 0.3377, 0.8612], ["Ba", 0.5579, 0.0085, 0.7047], ["O", 0.828, 0.6206, 0.5631], ["O", 0.8607, 0.9071, 0.7634], ["Ba", 0.0912, 0.1856, 0.7246], ["O", 0.8883, 0.3358, 0.9086], ["Ga", 0.1842, 0.3422, 0.8423], ["Ba", 0.8516, 0.1683, 0.8268], ["O", 0.0288, 0.8441, 0.9183], ["O", 0.587, 0.2389, 0.6832], ["O", 0.1399, 0.8264, 0.565], ["N", 0.3559, 0.7594, 0.7919], ["O", 0.1999, 0.5254, 0.9109], ["N", 0.8374, 0.6607, 0.9622], ["Ba", 0.6234, 0.4069, 0.5849], ["O", 0.5562, 0.0809, 0.8033], ["Ga", 0.0008, 0.8167, 0.954], ["O", 0.3984, 0.1799, 0.8928]]}, "definitions": "The barrier for holes is the channel's valence edge less the insulator's, and that for electrons is the insulator's conduction edge less the channel's. By our own rule, the glass's valence edge passes over one filled level for every 20 anions, which in oxides usually puts it 0.2 to 0.7 eV under the highest, and with nitrogen can put it further. Its conduction edge passes over up to as many empty levels that are spread over fewer than ten atoms.", "run_times": ["r²SCAN and HSE06 on the channel's crystal (4 atoms): 11 s on 16 vCPUs (Intel Xeon).", "melt, quench and vibrations of the glass with PET-MAD, 6 runs (94 atoms): 1,491 to 1,587 s each on 4 vCPUs (AMD EPYC).", "r²SCAN relaxation of the glass in the DFT code, 6 runs (94 atoms): 520 to 1,796 s each on 16 vCPUs (Intel Xeon).", "levels of the glass in the DFT code, once with HSE06 and twice with dielectric-dependent PBE0, 6 runs (94 atoms): 467 to 1,024 s each on 16 vCPUs (Intel Xeon).", "melt and quench of the insulator on the channel with PET-MAD, 10 runs (279 atoms): 1,091 to 1,569 s each on 16 vCPUs (AMD EPYC).", "r²SCAN relaxation of the stack in the DFT code, 10 runs (369 atoms): 704 to 2,047 s each on 16 vCPUs (AMD EPYC, Intel Xeon)."]}